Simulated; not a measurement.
{"formula": "Sr6PtAu3", "space_group": "P2_1/c", "property": "electric field gradients and quadrupole couplings", "method": {"name": "r²SCAN", "program": "dft", "known_error": "These runs use's own PAW data, which differ from the ground state's."}, "notes": ["The gradients are for atoms at rest. Vzz is the tensor's principal value of largest size. A coupling is the size of eQVzz/h, for the isotope's tabulated quadrupole moment Q (Stone, IAEA, INDC(NDS)-0833, 2021). A site's number counts its element's sites in the structure's order.", "Spin–orbit coupling is left out, which can move the gradients at and beside Pt and Au. In our tests it moved some heavy elements' by next to nothing, and Bi's in Bi₂Se₃ by over half.", "We haven't compared a gradient at Pt with measurement, so the known error doesn't cover it."], "caution": "Some of these results are doubtful; see the notes after them.", "structure": {"cell": {"a": 7.579, "b": 8.253, "c": 13.37, "beta": 123.4}, "sites": [["Sr", "4e", 0.088, 0.0523, 0.2449], ["Sr", "4e", 0.2399, 0.686, 0.0741], ["Sr", "4e", 0.3901, 0.1744, 0.0694], ["Pt", "2a", 0, 0, 0], ["Au", "2d", 0.5, 0, 0.5], ["Au", "4e", 0.3026, 0.1074, 0.7545]], "relaxed_in": "r²SCAN", "starting_structure": "a calculated one from the Alexandria database"}, "values": {"sites": {"Sr1": {"Vzz_1e21_V_per_m2": 3.21, "asymmetry": 0.69, "isotope": "87Sr", "quadrupole_coupling_size_MHz": 23.7, "highest_NQR_line_MHz": 3.79}, "Sr2": {"Vzz_1e21_V_per_m2": -4.18, "asymmetry": 0.65, "isotope": "87Sr", "quadrupole_coupling_size_MHz": 30.8, "highest_NQR_line_MHz": 4.96}, "Sr3": {"Vzz_1e21_V_per_m2": -3.69, "asymmetry": 0.75, "isotope": "87Sr", "quadrupole_coupling_size_MHz": 27.2, "highest_NQR_line_MHz": 4.32}, "Pt": {"Vzz_1e21_V_per_m2": 4.17, "asymmetry": 0.65}, "Au1": {"Vzz_1e21_V_per_m2": 5.74, "asymmetry": 0.51, "Vzz_axis": "towards a neighbouring Sr", "isotope": "197Au", "quadrupole_coupling_size_MHz": 75.9, "highest_NQR_line_MHz": 39.6}, "Au2": {"Vzz_1e21_V_per_m2": -8.26, "asymmetry": 0.76, "Vzz_axis": "at 59° to its shortest bond (to Sr)", "isotope": "197Au", "quadrupole_coupling_size_MHz": 109, "highest_NQR_line_MHz": 59.7}}}, "ground_state": {"method": "r²SCAN", "program": "dft", "energy_above_hull_meV_per_atom": 36, "magnetic_order": "none"}, "notes_on_the_results": {"notes": ["By Löwdin's projections in the DFT code, Au1's d orbitals hold 9.69 electrons, and dxy + dx²−y² − (dxz + dyz)/2 − dz² is 0.00, with z along the axis of Vzz; Au2's d orbitals hold 9.73 electrons, and dxy + dx²−y² − (dxz + dyz)/2 − dz² is −0.01, with z along the axis of Vzz. These counts move charge from anions to cations, so they compare only between sites with like neighbours, and to about 0.03 electron. A positive imbalance makes Vzz more positive, but uneven p orbitals, which aren't counted, often outweigh it.", "The gradient at Pt is what is left of large parts that cancel.", "The gradient at Au1 and Au2 is less sure than the known error says. Those of linear gold(I) were 11 to 38% too small, and those of square-planar gold(III) up to 1.9 mm/s off, most of all where the measured one is near zero.", "At Sr1, Sr2, Sr3 and Pt, a coarser mesh of k-points may change the gradient by up to a quarter, or by 0.04 × 10²¹ V/m² where it is small."]}, "run_times": {"this_property": ["r²SCAN single point with electric field gradients (20 atoms, 294 k-points): 1.8 min on 16 vCPUs (Intel Xeon).", "r²SCAN single point with electric field gradients on a coarser k-mesh as a check (20 atoms, 140 k-points): 3.9 min on 4 vCPUs (Intel Xeon).", "r²SCAN single point (20 atoms, 140 k-points): 50 s on 16 vCPUs (Intel Xeon).", "Together these used 58 vCPU-minutes."]}}